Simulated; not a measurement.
{"formula": "CaYCuS3", "space_group": "Cmcm", "property": "phonon spectrum", "method": {"name": "harmonic phonons by finite displacements in r²SCAN", "program": "Our DFT code for the forces and phonopy 4.13 for the interpolation, with our own scripts for the force constants and sums", "known_error": "In our tests of r²SCAN, 11 of 136 crystals with a measured structure had an imaginary mode, and in 7 crystals whose lowest mode was at 20i to 73i cm⁻¹, VASP's lay within 9 cm⁻¹ of it."}, "notes": ["The force constants are from frozen waves at 6 distinct wavevectors, on a superlattice that is at least 7 Å across.", "The LO–TO splitting is from Born charges and ε∞ found by perturbation theory in our DFT code with r²SCAN.", "The optical frequencies at Γ are without the shift of the longitudinal modes.", "The zone's boundary is listed only where a wave doubles the cell.", "The dispersion's lines are in the reciprocal axes of the conventional cell, and run from Γ up to the wave that doubles the primitive cell. A point with * is interpolated, which is least sure for the lowest branches, and can make a real mode imaginary. At ζ = 0 the longitudinal modes have their shift for that direction. On a superlattice under 10 Å across, a low mode with * can be off by half or more, as one was in our test of HfVGe.", "A negative frequency is an imaginary one.", "Wavevectors q are in the reciprocal axes of the conventional cell. After ≡ comes the shortest equivalent one.", "The remaining notes are on the crystal's structure and ground state.", "r²SCAN puts Cu's and Ag's filled d levels too high, so such a compound's gap is typically 0.6 to 1.1 eV too narrow, and can close."], "caution": "Some of these results are doubtful; see the notes after them.", "values": {"has_imaginary_modes": true, "most_imaginary_frequency_cm-1": -31, "most_imaginary_at": "q = (1, 0, 0) ≡ (0, 1, 0)", "highest_frequency_cm-1": 334, "optical_frequencies_at_gamma_cm-1": [72, 81, 85, 88, 95, 98, 117, 122, 128, 130, 139, 145, 164, 168, 183, 207, 208, 217, 218, 225, 234, 242, 244, 247, 247, 254, 269, 276, 277, 285, 294, 297, 306], "highest_longitudinal_frequency_at_gamma_cm-1": 334, "frequencies_at_zone_boundary_cm-1": {"q = (1, 0, 0) ≡ (0, 1, 0)": [-31, 60, 61, 86, 88, 91, 92, 94, 103, 107, 107, 126, 128, 129, 133, 166, 182, 211, 212, 213, 213, 213, 213, 227, 240, 245, 248, 249, 250, 251, 290, 293, 294, 300, 315, 319], "q = (0, 0, 1/2)": [30, 30, 48, 48, 78, 78, 96, 96, 110, 110, 135, 135, 135, 135, 148, 148, 176, 176, 211, 211, 223, 223, 240, 240, 243, 243, 249, 249, 270, 270, 282, 282, 302, 302, 304, 304], "q = (1, 0, 1/2) ≡ (0, 1, 1/2)": [58, 58, 72, 72, 89, 89, 92, 92, 95, 95, 125, 125, 130, 130, 142, 142, 187, 187, 212, 212, 213, 213, 235, 235, 240, 240, 248, 248, 250, 250, 290, 290, 305, 305, 312, 312], "q = (1/2, 1/2, 0)": [84, 86, 91, 94, 96, 102, 106, 109, 109, 110, 120, 141, 147, 153, 168, 171, 202, 215, 216, 218, 232, 238, 238, 239, 248, 258, 264, 264, 266, 270, 277, 284, 289, 290, 297, 301], "q = (1/2, 1/2, 1/2)": [89, 89, 96, 96, 103, 103, 105, 105, 106, 106, 132, 132, 148, 148, 167, 167, 206, 206, 219, 219, 237, 237, 241, 241, 254, 254, 264, 264, 267, 267, 279, 279, 291, 291, 299, 299]}, "dispersion_cm-1": {"(ζ, 0, 0)": {"ζ = 0": [0, 0, 0, 72, 81, 85, 88, 95, 99, 117, 122, 128, 130, 139, 145, 164, 168, 183, 207, 208, 218, 225, 234, 242, 242, 247, 247, 254, 269, 276, 277, 285, 294, 297, 306, 327], "ζ = 1/2*": [83, 88, 91, 95, 96, 100, 106, 109, 109, 110, 120, 141, 147, 155, 163, 171, 209, 211, 214, 218, 233, 237, 238, 248, 248, 249, 264, 266, 267, 273, 275, 279, 291, 292, 299, 300], "ζ = 1": [-31, 60, 61, 86, 88, 91, 92, 94, 103, 107, 107, 126, 128, 129, 133, 166, 182, 211, 212, 213, 213, 213, 213, 227, 240, 245, 248, 249, 250, 251, 290, 293, 294, 300, 315, 319]}, "(0, ζ, 0)": {"ζ = 0": [0, 0, 0, 72, 81, 85, 88, 95, 98, 120, 122, 128, 130, 139, 145, 164, 168, 207, 208, 210, 217, 218, 225, 234, 242, 244, 247, 247, 269, 276, 277, 284, 286, 294, 306, 334], "ζ = 1/2*": [-10, 41, 62, 63, 83, 86, 87, 96, 100, 112, 118, 128, 129, 137, 137, 158, 192, 201, 209, 210, 214, 216, 219, 231, 243, 246, 246, 247, 253, 264, 289, 290, 291, 295, 310, 328], "ζ = 1": [-31, 60, 61, 86, 88, 91, 92, 94, 103, 107, 107, 126, 128, 129, 133, 166, 182, 211, 212, 213, 213, 213, 213, 227, 240, 245, 248, 249, 250, 251, 290, 293, 294, 300, 315, 319]}, "(0, 0, ζ)": {"ζ = 0": [0, 0, 0, 76, 81, 85, 88, 95, 98, 117, 128, 130, 132, 139, 148, 164, 168, 183, 208, 217, 218, 225, 234, 242, 244, 247, 247, 254, 264, 276, 277, 285, 294, 297, 306, 311], "ζ = 1/12*": [-1, 8, 14, 73, 78, 87, 90, 95, 98, 117, 129, 130, 133, 138, 148, 165, 167, 183, 208, 217, 219, 225, 234, 242, 244, 246, 248, 254, 264, 276, 277, 285, 294, 297, 306, 310], "ζ = 1/4*": [8, 25, 39, 62, 68, 92, 92, 98, 99, 116, 130, 132, 134, 138, 146, 161, 168, 181, 209, 214, 221, 225, 236, 242, 243, 244, 248, 252, 265, 274, 279, 284, 297, 299, 305, 309], "ζ = 1/2": [30, 30, 48, 48, 78, 78, 96, 96, 110, 110, 135, 135, 135, 135, 148, 148, 176, 176, 211, 211, 223, 223, 240, 240, 243, 243, 249, 249, 270, 270, 282, 282, 302, 302, 304, 304]}}, "density_of_states": {"bin_width_cm-1": 20, "percent_of_modes": [0, 1, 1, 4, 12, 10, 8, 6, 5, 2, 7, 10, 10, 10, 10, 4, 0], "percent_imaginary": 0.1}, "mean_frequency_cm-1": null, "zero_point_energy_meV_per_atom": null, "vibrational_entropy_J_per_K_mol_atoms": null, "isochoric_heat_capacity_J_per_K_mol_atoms": null}, "structure": {"cell": {"a": 3.844, "b": 12.569, "c": 10.254}, "sites": [["Ca", "4c", 0, 0.246, 0.25], ["Y", "4a", 0, 0, 0], ["Cu", "4c", 0, 0.5231, 0.25], ["S", "4c", 0, 0.9144, 0.25], ["S", "8f", 0, 0.3599, 0.5764]], "relaxed_in": "r²SCAN", "starting_structure": "a calculated one, made by putting other elements into a structure from the Materials Project or the Crystallography Open Database and relaxing it with the learned potential PET-OMat"}, "ground_state": {"method": "r²SCAN", "program": "our DFT code", "energy_above_hull_meV_per_atom": 0, "magnetic_order": "none"}, "notes_on_the_results": {"notes": ["There are imaginary modes at 1 of the 6 wavevectors that were calculated. The lowest calculated mode is 31i cm⁻¹ at the zone-boundary point q = (1, 0, 0) ≡ (0, 1, 0). It has 31% of its kinetic energy on Ca, 30% on S, 28% on Y and 11% on Cu, and moves the atoms mostly along c. Ca moves furthest. So the crystal would distort at 0 K, unless zero-point motion prevents it. Heat can make such a structure stable, which harmonic phonons can't show.", "The sums over the modes don't count as values, since they need every mode to be real. With every imaginary mode taken as a real one of the same size, the sums over the zone give a mean frequency of 189 cm⁻¹, a zero-point energy of 35.2 meV per atom, and at 298 K an entropy of 30.8 and a heat capacity of 23.1 J/(K·mol of atoms)."]}, "run_times": {"this_property": ["Our DFT code, r²SCAN single point, 15 runs (12 atoms, 96 k-points): 17 to 42 s each on 4 vCPUs (AMD EPYC), summing to 8.6 min.", "Our DFT code, r²SCAN single point, 41 runs (24 atoms, 48 k-points): 17 to 28 s each on 16 vCPUs (AMD EPYC), summing to 15 min.", "Our DFT code, r²SCAN DFPT permittivity and Born charges with their ground state (12 atoms, 80 k-points, further k-points of its own for the field's response): 24 s on 16 vCPUs (AMD EPYC).", "phonopy, phonon spectrum and thermal properties from given force constants (12 atoms): 7 s on 4 vCPUs (Intel Xeon).", "phonopy, phonon density of states from given force constants (12 atoms): 3 s on 4 vCPUs (Intel Xeon).", "phonopy, phonon dispersion from given force constants (12 atoms): 1 s on 4 vCPUs (AMD EPYC).", "Together these used 4.7 vCPU-hours."]}}